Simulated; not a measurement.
{"formula": "SrSc2Se4", "space_group": "Pnma", "property": "electric field gradients and quadrupole couplings", "method": {"name": "r²SCAN+rVV10", "program": "dft", "known_error": "In our tests on 74 crystals, 83 quadrupole couplings of various elements lay typically 10% from the measured ones, and within 25% four times in five, though small ones can be far off."}, "notes": ["The gradients are for atoms at rest. Vzz is the tensor's principal value of largest size. A coupling is the size of eQVzz/h, for the isotope's tabulated quadrupole moment Q (Stone, IAEA, INDC(NDS)-0833, 2021). A site's number counts its element's sites in the structure's order.", "The remaining notes are on the crystal's structure and ground state.", "The gap in r²SCAN+rVV10 is typically 20 to 30% too narrow, by our tests."], "caution": "Some of these results are doubtful; see the notes after them.", "structure": {"cell": {"a": 12.181, "b": 3.941, "c": 14.275}, "sites": [["Sr", "4c", 0.238, 0.25, 0.1691], ["Sc", "4c", 0.0574, 0.25, 0.3901], ["Sc", "4c", 0.0819, 0.25, 0.9031], ["Se", "4c", 0.0899, 0.25, 0.5747], ["Se", "4c", 0.2969, 0.25, 0.8406], ["Se", "4c", 0.3759, 0.25, 0.5287], ["Se", "4c", 0.4709, 0.25, 0.2846]], "relaxed_in": "r²SCAN+rVV10", "starting_structure": "a calculated one from the Alexandria database"}, "values": {"sites": {"Sr": {"Vzz_1e21_V_per_m2": 0.79, "asymmetry": 0.45, "isotope": "87Sr", "quadrupole_coupling_size_MHz": 5.79, "highest_NQR_line_MHz": 0.95}, "Sc1": {"Vzz_1e21_V_per_m2": -0.62, "asymmetry": 0.23, "Vzz_axis": "along c (towards a neighbouring Se)", "isotope": "45Sc", "quadrupole_coupling_size_MHz": 3.32, "highest_NQR_line_MHz": 0.707}, "Sc2": {"Vzz_1e21_V_per_m2": 0.29, "asymmetry": 0.24, "Vzz_axis": "towards a neighbouring Se", "isotope": "45Sc", "quadrupole_coupling_size_MHz": 1.52, "highest_NQR_line_MHz": 0.325}, "Se1": {"Vzz_1e21_V_per_m2": -2.43, "asymmetry": 0.85}, "Se2": {"Vzz_1e21_V_per_m2": -2.27, "asymmetry": 0.09}, "Se3": {"Vzz_1e21_V_per_m2": -2.48, "asymmetry": 0.09}, "Se4": {"Vzz_1e21_V_per_m2": 3.03, "asymmetry": 0.67}}}, "ground_state": {"method": "r²SCAN+rVV10", "program": "dft", "energy_above_hull_meV_per_atom": 0, "magnetic_order": "none"}, "notes_on_the_results": {"notes": ["Where the asymmetry is near 1, Vzz's sign and axis say little."]}, "run_times": {"this_property": ["r²SCAN+rVV10 single point with electric field gradients (28 atoms, 56 k-points): 30 s on 16 vCPUs (AMD EPYC)."]}}